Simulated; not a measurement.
{"material": "Zn in Ag", "family": "solutes and stacking faults in silver and gold", "design": {"metal": "Ag", "solute": "Zn"}, "subject": "A solute's effect on the intrinsic stacking fault of an fcc metal", "method": "The DFT code: r²SCAN with PAW at 420 eV and Gaussian smearing of 0.2 eV, extrapolated to none. Periodic stacks of six close-packed layers of four atoms, with and without an intrinsic fault, have their atoms relaxed in a fixed cell, on a mesh of 15×15×5 k-points, or 17×17×6 in Cu. A solute's volume comes from the stress in a cube of 108 atoms, which the learned potential PET-OMat relaxes first. It has 6×6×6 k-points, or 3×3×3 where a solute off centre leaves too little symmetry, which moved three solutes' volumes by 0.3 to 0.8 Å³. Solutes from Ti to Co, Nb to Ru and Ta to Os are given a starting spin. If PET-OMat finds that a rattle lowers any stack with the solute, all four start from its rattled minima. Those stacks, and the ones with spin in Ag or Au, have 11×11×4 k-points, or 13×13×5 in Cu.", "check_against_measurements": {"summary": "Six pure metals' faults were compared with the medians of electron microscopy's values (among them Cockayne 1971, Stobbs 1971, Jenkins 1972, Carter 1977, Mills 1989 and Balk 2001), and the ratio between two of them was about 30% off. Five solutes' slopes were 1.6 mJ/m² off for each at.%, against 2.7 for predicting no change: Sn in Ag (Ruff 1967), and in Cu, where ours were all steeper, Al (Carter 1977 and others), Mn (Phil. Mag. A 56, 161, 1987), Zn (Howie 1961) and Ge (J. Phys. Soc. Japan 18 Suppl. II, 118, 1963), the last two being single alloys of 8 to 10 at.% that we set against other studies' pure Cu. A sixth, Mg in Al (Kritzinger 1967), whose measured change is within its own error, was missed by 36. Those slopes took the pure metal as the zero. After tests in thicker stacks the third layer replaced it, and the same five are then 0.95 mJ/m² off, which is no fresh test. Differences between solutes were tested only within Cu, while nothing checks a solute in Au or the added volume.", "properties": {"slope of the stacking-fault energy": {"bar": "missed, with an error of 1.6 mJ/m² on five solutes in Cu and Ag, which is just at the bar and beats the 2.7 of predicting no change, though counting an imprecise measurement in Al would make both about 15, and the slope's zero has since been changed", "least_change_taken_as_resolved": "2.4 mJ/m² per at.%"}}}, "limits": "All is at 0 K. The solute takes the place of a metal atom and lies at random, so it doesn't gather at the fault, and whether it would dissolve or precipitate isn't tested. Each solute has six images of itself two bond lengths away in its layer, with their spins parallel. The third layer is the slope's zero, which leaves out whatever the solute does from afar, as by swelling the lattice. For six solutes in Cu, five of them picked since their third layer lay far from the pure metal's value, stacks of twelve layers gave slopes within 1.0 mJ/m² of these with their own farthest layer as the zero, and within 2.6 with the pure metal as the zero. All four slopes that were checked in Cu were 0.4 to 1.2 mJ/m² too negative, so the sign of a slope smaller than that is unsure. A solute with spin starts from one state in each cell, and no lower one is sought. In the DFT code, another start lowered the unrelaxed stack with the solute beside the fault by 0.04 to 0.06 eV for Ti in Ag, by 0.02 for V in Au, and by under 0.01 for six other pairs. There 0.01 eV is 0.4 mJ/m² in the slope, so the sign of Ti's in Ag is unsure.", "values": [{"property": "volume that one dissolved atom adds", "value": -3.119, "unit": "Å³"}, {"property": "stacking-fault energy of the pure metal", "value": 18.212, "unit": "mJ/m²"}, {"property": "slope of the stacking-fault energy", "value": -0.376, "unit": "mJ/m² per at.%"}], "report": "Ag is fcc here, with a = 4.105 Å and a bulk modulus of 102 GPa.\nIn the grain, Zn (in place of one Ag, 12 neighbours at 2.87 Å and the next at 4.12) changes the volume by -3.12 Å³, or -18% of one Ag atom's. The learned potential PET-OMat relaxed that cell, and r²SCAN's forces on it were too small to ask for a further step.\nAt 0 K, the intrinsic stacking fault of pure Ag costs 18.2 mJ/m². With Zn as a quarter of the first, second or third layer from the fault, it costs 12.2, 17.3 or 17.1. In so thin a stack the solute's images can shift all three alike, so the third is taken as the zero. A random solution has the first two's differences from it on both sides of the fault, so each at.% changes the fault's energy by -0.38 mJ/m².", "cells": [{"cell": "clean grain", "dft_version": "0.2.0", "k_mesh": [6, 6, 6], "energy_eV": -821225.5032094361, "stress_GPa": [[0.0319, -0.0, 0.0], [-0.0, 0.0319, -0.0], [0.0, -0.0, 0.0319]], "total_site_moment_bohr_magnetons": 0.0, "start_made_by": "the ideal lattice", "start_angstrom": {"symbols": ["Ag", "Ag", "Ag", "Ag", "Ag", "Ag", "Ag", "Ag", "Ag", "Ag", "Ag", "Ag", "Ag", "Ag", "Ag", "Ag", "Ag", "Ag", "Ag", "Ag", "Ag", "Ag", "Ag", "Ag", "Ag", "Ag", "Ag", "Ag", "Ag", "Ag", "Ag", "Ag", "Ag", "Ag", "Ag", "Ag", "Ag", "Ag", "Ag", "Ag", "Ag", "Ag", "Ag", "Ag", "Ag", "Ag", "Ag", "Ag", "Ag", "Ag", "Ag", "Ag", "Ag", "Ag", "Ag", "Ag", "Ag", "Ag", "Ag", "Ag", "Ag", "Ag", "Ag", "Ag", "Ag", "Ag", "Ag", "Ag", "Ag", "Ag", "Ag", "Ag", "Ag", "Ag", "Ag", "Ag", "Ag", "Ag", "Ag", "Ag", "Ag", "Ag", "Ag", "Ag", "Ag", "Ag", "Ag", "Ag", "Ag", "Ag", "Ag", "Ag", "Ag", "Ag", "Ag", "Ag", "Ag", "Ag", "Ag", "Ag", "Ag", "Ag", "Ag", "Ag", "Ag", "Ag", "Ag", "Ag"], "cell": [[12.3144, 0.0, 0.0], [0.0, 12.3144, 0.0], [0.0, 0.0, 12.3144]], "positions": [[0.0, 0.0, 0.0], [0.0, 2.0524, 2.0524], [2.0524, 0.0, 2.0524], [2.0524, 2.0524, 0.0], [0.0, 0.0, 4.1048], [0.0, 2.0524, 6.1572], [2.0524, 0.0, 6.1572], [2.0524, 2.0524, 4.1048], [0.0, 0.0, 8.2096], [0.0, 2.0524, 10.262], [2.0524, 0.0, 10.262], [2.0524, 2.0524, 8.2096], [0.0, 4.1048, 0.0], [0.0, 6.1572, 2.0524], [2.0524, 4.1048, 2.0524], [2.0524, 6.1572, 0.0], [0.0, 4.1048, 4.1048], [0.0, 6.1572, 6.1572], [2.0524, 4.1048, 6.1572], [2.0524, 6.1572, 4.1048], [0.0, 4.1048, 8.2096], [0.0, 6.1572, 10.262], [2.0524, 4.1048, 10.262], [2.0524, 6.1572, 8.2096], [0.0, 8.2096, 0.0], [0.0, 10.262, 2.0524], [2.0524, 8.2096, 2.0524], [2.0524, 10.262, 0.0], [0.0, 8.2096, 4.1048], [0.0, 10.262, 6.1572], [2.0524, 8.2096, 6.1572], [2.0524, 10.262, 4.1048], [0.0, 8.2096, 8.2096], [0.0, 10.262, 10.262], [2.0524, 8.2096, 10.262], [2.0524, 10.262, 8.2096], [4.1048, 0.0, 0.0], [4.1048, 2.0524, 2.0524], [6.1572, 0.0, 2.0524], [6.1572, 2.0524, 0.0], [4.1048, 0.0, 4.1048], [4.1048, 2.0524, 6.1572], [6.1572, 0.0, 6.1572], [6.1572, 2.0524, 4.1048], [4.1048, 0.0, 8.2096], [4.1048, 2.0524, 10.262], [6.1572, 0.0, 10.262], [6.1572, 2.0524, 8.2096], [4.1048, 4.1048, 0.0], [4.1048, 6.1572, 2.0524], [6.1572, 4.1048, 2.0524], [6.1572, 6.1572, 0.0], [4.1048, 4.1048, 4.1048], [4.1048, 6.1572, 6.1572], [6.1572, 4.1048, 6.1572], [6.1572, 6.1572, 4.1048], [4.1048, 4.1048, 8.2096], [4.1048, 6.1572, 10.262], [6.1572, 4.1048, 10.262], [6.1572, 6.1572, 8.2096], [4.1048, 8.2096, 0.0], [4.1048, 10.262, 2.0524], [6.1572, 8.2096, 2.0524], [6.1572, 10.262, 0.0], [4.1048, 8.2096, 4.1048], [4.1048, 10.262, 6.1572], [6.1572, 8.2096, 6.1572], [6.1572, 10.262, 4.1048], [4.1048, 8.2096, 8.2096], [4.1048, 10.262, 10.262], [6.1572, 8.2096, 10.262], [6.1572, 10.262, 8.2096], [8.2096, 0.0, 0.0], [8.2096, 2.0524, 2.0524], [10.262, 0.0, 2.0524], [10.262, 2.0524, 0.0], [8.2096, 0.0, 4.1048], [8.2096, 2.0524, 6.1572], [10.262, 0.0, 6.1572], [10.262, 2.0524, 4.1048], [8.2096, 0.0, 8.2096], [8.2096, 2.0524, 10.262], [10.262, 0.0, 10.262], [10.262, 2.0524, 8.2096], [8.2096, 4.1048, 0.0], [8.2096, 6.1572, 2.0524], [10.262, 4.1048, 2.0524], [10.262, 6.1572, 0.0], [8.2096, 4.1048, 4.1048], [8.2096, 6.1572, 6.1572], [10.262, 4.1048, 6.1572], [10.262, 6.1572, 4.1048], [8.2096, 4.1048, 8.2096], [8.2096, 6.1572, 10.262], [10.262, 4.1048, 10.262], [10.262, 6.1572, 8.2096], [8.2096, 8.2096, 0.0], [8.2096, 10.262, 2.0524], [10.262, 8.2096, 2.0524], [10.262, 10.262, 0.0], [8.2096, 8.2096, 4.1048], [8.2096, 10.262, 6.1572], [10.262, 8.2096, 6.1572], [10.262, 10.262, 4.1048], [8.2096, 8.2096, 8.2096], [8.2096, 10.262, 10.262], [10.262, 8.2096, 10.262], [10.262, 10.262, 8.2096]]}, "relaxed_by_dft_angstrom": {"symbols": ["Ag", "Ag", "Ag", "Ag", "Ag", "Ag", "Ag", "Ag", "Ag", "Ag", "Ag", "Ag", "Ag", "Ag", "Ag", "Ag", "Ag", "Ag", "Ag", "Ag", "Ag", "Ag", "Ag", "Ag", "Ag", "Ag", "Ag", "Ag", "Ag", "Ag", "Ag", "Ag", "Ag", "Ag", "Ag", "Ag", "Ag", "Ag", "Ag", "Ag", "Ag", "Ag", "Ag", "Ag", "Ag", "Ag", "Ag", "Ag", "Ag", "Ag", "Ag", "Ag", "Ag", "Ag", "Ag", "Ag", "Ag", "Ag", "Ag", "Ag", "Ag", "Ag", "Ag", "Ag", "Ag", "Ag", "Ag", "Ag", "Ag", "Ag", "Ag", "Ag", "Ag", "Ag", "Ag", "Ag", "Ag", "Ag", "Ag", "Ag", "Ag", "Ag", "Ag", "Ag", "Ag", "Ag", "Ag", "Ag", "Ag", "Ag", "Ag", "Ag", "Ag", "Ag", "Ag", "Ag", "Ag", "Ag", "Ag", "Ag", "Ag", "Ag", "Ag", "Ag", "Ag", "Ag", "Ag", "Ag"], "cell": [[12.3144, 0.0, 0.0], [0.0, 12.3144, 0.0], [0.0, 0.0, 12.3144]], "positions": [[0.0, 0.0, 0.0], [0.0, 2.0524, 2.0524], [2.0524, 0.0, 2.0524], [2.0524, 2.0524, 0.0], [0.0, 0.0, 4.1048], [0.0, 2.0524, 6.1572], [2.0524, 0.0, 6.1572], [2.0524, 2.0524, 4.1048], [0.0, 0.0, 8.2096], [0.0, 2.0524, 10.262], [2.0524, 0.0, 10.262], [2.0524, 2.0524, 8.2096], [0.0, 4.1048, 0.0], [0.0, 6.1572, 2.0524], [2.0524, 4.1048, 2.0524], [2.0524, 6.1572, 0.0], [0.0, 4.1048, 4.1048], [0.0, 6.1572, 6.1572], [2.0524, 4.1048, 6.1572], [2.0524, 6.1572, 4.1048], [0.0, 4.1048, 8.2096], [0.0, 6.1572, 10.262], [2.0524, 4.1048, 10.262], [2.0524, 6.1572, 8.2096], [0.0, 8.2096, 0.0], [0.0, 10.262, 2.0524], [2.0524, 8.2096, 2.0524], [2.0524, 10.262, 0.0], [0.0, 8.2096, 4.1048], [0.0, 10.262, 6.1572], [2.0524, 8.2096, 6.1572], [2.0524, 10.262, 4.1048], [0.0, 8.2096, 8.2096], [0.0, 10.262, 10.262], [2.0524, 8.2096, 10.262], [2.0524, 10.262, 8.2096], [4.1048, 0.0, 0.0], [4.1048, 2.0524, 2.0524], [6.1572, 0.0, 2.0524], [6.1572, 2.0524, 0.0], [4.1048, 0.0, 4.1048], [4.1048, 2.0524, 6.1572], [6.1572, 0.0, 6.1572], [6.1572, 2.0524, 4.1048], [4.1048, 0.0, 8.2096], [4.1048, 2.0524, 10.262], [6.1572, 0.0, 10.262], [6.1572, 2.0524, 8.2096], [4.1048, 4.1048, 0.0], [4.1048, 6.1572, 2.0524], [6.1572, 4.1048, 2.0524], [6.1572, 6.1572, 0.0], [4.1048, 4.1048, 4.1048], [4.1048, 6.1572, 6.1572], [6.1572, 4.1048, 6.1572], [6.1572, 6.1572, 4.1048], [4.1048, 4.1048, 8.2096], [4.1048, 6.1572, 10.262], [6.1572, 4.1048, 10.262], [6.1572, 6.1572, 8.2096], [4.1048, 8.2096, 0.0], [4.1048, 10.262, 2.0524], [6.1572, 8.2096, 2.0524], [6.1572, 10.262, 0.0], [4.1048, 8.2096, 4.1048], [4.1048, 10.262, 6.1572], [6.1572, 8.2096, 6.1572], [6.1572, 10.262, 4.1048], [4.1048, 8.2096, 8.2096], [4.1048, 10.262, 10.262], [6.1572, 8.2096, 10.262], [6.1572, 10.262, 8.2096], [8.2096, 0.0, 0.0], [8.2096, 2.0524, 2.0524], [10.262, 0.0, 2.0524], [10.262, 2.0524, 0.0], [8.2096, 0.0, 4.1048], [8.2096, 2.0524, 6.1572], [10.262, 0.0, 6.1572], [10.262, 2.0524, 4.1048], [8.2096, 0.0, 8.2096], [8.2096, 2.0524, 10.262], [10.262, 0.0, 10.262], [10.262, 2.0524, 8.2096], [8.2096, 4.1048, 0.0], [8.2096, 6.1572, 2.0524], [10.262, 4.1048, 2.0524], [10.262, 6.1572, 0.0], [8.2096, 4.1048, 4.1048], [8.2096, 6.1572, 6.1572], [10.262, 4.1048, 6.1572], [10.262, 6.1572, 4.1048], [8.2096, 4.1048, 8.2096], [8.2096, 6.1572, 10.262], [10.262, 4.1048, 10.262], [10.262, 6.1572, 8.2096], [8.2096, 8.2096, 0.0], [8.2096, 10.262, 2.0524], [10.262, 8.2096, 2.0524], [10.262, 10.262, 0.0], [8.2096, 8.2096, 4.1048], [8.2096, 10.262, 6.1572], [10.262, 8.2096, 6.1572], [10.262, 10.262, 4.1048], [8.2096, 8.2096, 8.2096], [8.2096, 10.262, 10.262], [10.262, 8.2096, 10.262], [10.262, 10.262, 8.2096]]}}, {"cell": "grain with one Zn", "site": "in place of one Ag, 12 neighbours at 2.87 Å and the next at 4.12", "energy_from_the_grain_eV": 0.0, "k_mesh": [6, 6, 6], "energy_eV": -816947.2533863111, "stress_GPa": [[0.2026, 0.0, -0.0], [0.0, 0.2026, -0.0], [-0.0, -0.0, 0.2026]], "total_site_moment_bohr_magnetons": 0.0, "start_made_by": "relaxation in the learned potential PET-OMat", "start_angstrom": {"symbols": ["Zn", "Ag", "Ag", "Ag", "Ag", "Ag", "Ag", "Ag", "Ag", "Ag", "Ag", "Ag", "Ag", "Ag", "Ag", "Ag", "Ag", "Ag", "Ag", "Ag", "Ag", "Ag", "Ag", "Ag", "Ag", "Ag", "Ag", "Ag", "Ag", "Ag", "Ag", "Ag", "Ag", "Ag", "Ag", "Ag", "Ag", "Ag", "Ag", "Ag", "Ag", "Ag", "Ag", "Ag", "Ag", "Ag", "Ag", "Ag", "Ag", "Ag", "Ag", "Ag", "Ag", "Ag", "Ag", "Ag", "Ag", "Ag", "Ag", "Ag", "Ag", "Ag", "Ag", "Ag", "Ag", "Ag", "Ag", "Ag", "Ag", "Ag", "Ag", "Ag", "Ag", "Ag", "Ag", "Ag", "Ag", "Ag", "Ag", "Ag", "Ag", "Ag", "Ag", "Ag", "Ag", "Ag", "Ag", "Ag", "Ag", "Ag", "Ag", "Ag", "Ag", "Ag", "Ag", "Ag", "Ag", "Ag", "Ag", "Ag", "Ag", "Ag", "Ag", "Ag", "Ag", "Ag", "Ag", "Ag"], "cell": [[12.3144, 0.0, 0.0], [0.0, 12.3144, 0.0], [0.0, 0.0, 12.3144]], "positions": [[0.001141, 0.002503, 0.005775], [0.001141, 2.03483, 2.038102], [2.033469, 0.002503, 2.038102], [2.033469, 2.03483, 0.005775], [0.001141, 0.002503, 4.120834], [0.001141, 2.057307, 6.162975], [2.055945, 0.002503, 6.162975], [2.050855, 2.052217, 4.105264], [0.001141, 0.002503, 8.205116], [0.001141, 2.03483, 10.287848], [2.033469, 0.002503, 10.287848], [2.050855, 2.052217, 8.220686], [0.001141, 4.117562, 0.005775], [0.001141, 6.159703, 2.060579], [2.050855, 4.101992, 2.055489], [2.055945, 6.159703, 0.005775], [0.001141, 4.102313, 4.105585], [0.001141, 6.159703, 6.162975], [2.052411, 4.105924, 6.162975], [2.052411, 6.159703, 4.109196], [0.001141, 4.102313, 8.220365], [0.001141, 6.159703, 10.265372], [2.050855, 4.101992, 10.270461], [2.052411, 6.159703, 8.216754], [0.001141, 8.201844, 0.005775], [0.001141, 10.284576, 2.038102], [2.050855, 8.217414, 2.055489], [2.033469, 10.284576, 0.005775], [0.001141, 8.217094, 4.105585], [0.001141, 10.2621, 6.162975], [2.052411, 8.213482, 6.162975], [2.050855, 10.267189, 4.105264], [0.001141, 8.217094, 8.220365], [0.001141, 10.284576, 10.287848], [2.050855, 8.217414, 10.270461], [2.050855, 10.267189, 8.220686], [4.116201, 0.002503, 0.005775], [4.100631, 2.052217, 2.055489], [6.158341, 0.002503, 2.060579], [6.158341, 2.057307, 0.005775], [4.100951, 0.002503, 4.105585], [4.104563, 2.053773, 6.162975], [6.158341, 0.002503, 6.162975], [6.158341, 2.053773, 4.109196], [4.100951, 0.002503, 8.220365], [4.100631, 2.052217, 10.270461], [6.158341, 0.002503, 10.265372], [6.158341, 2.053773, 8.216754], [4.100951, 4.102313, 0.005775], [4.104563, 6.159703, 2.057045], [6.158341, 4.105924, 2.057045], [6.158341, 6.159703, 0.005775], [4.104774, 4.106136, 4.109408], [4.104934, 6.159703, 6.162975], [6.158341, 4.106296, 6.162975], [6.158341, 6.159703, 4.109568], [4.104774, 4.106136, 8.216542], [4.104563, 6.159703, 10.268905], [6.158341, 4.105924, 10.268905], [6.158341, 6.159703, 8.216383], [4.100951, 8.217094, 0.005775], [4.100631, 10.267189, 2.055489], [6.158341, 8.213482, 2.057045], [6.158341, 10.2621, 0.005775], [4.104774, 8.213271, 4.109408], [4.104563, 10.265633, 6.162975], [6.158341, 8.213111, 6.162975], [6.158341, 10.265633, 4.109196], [4.104774, 8.213271, 8.216542], [4.100631, 10.267189, 10.270461], [6.158341, 8.213482, 10.268905], [6.158341, 10.265633, 8.216754], [8.200482, 0.002503, 0.005775], [8.216052, 2.052217, 2.055489], [10.283214, 0.002503, 2.038102], [10.283214, 2.03483, 0.005775], [8.215732, 0.002503, 4.105585], [8.21212, 2.053773, 6.162975], [10.260738, 0.002503, 6.162975], [10.265828, 2.052217, 4.105264], [8.215732, 0.002503, 8.220365], [8.216052, 2.052217, 10.270461], [10.283214, 0.002503, 10.287848], [10.265828, 2.052217, 8.220686], [8.215732, 4.102313, 0.005775], [8.21212, 6.159703, 2.057045], [10.265828, 4.101992, 2.055489], [10.260738, 6.159703, 0.005775], [8.211909, 4.106136, 4.109408], [8.211749, 6.159703, 6.162975], [10.264272, 4.105924, 6.162975], [10.264272, 6.159703, 4.109196], [8.211909, 4.106136, 8.216542], [8.21212, 6.159703, 10.268905], [10.265828, 4.101992, 10.270461], [10.264272, 6.159703, 8.216754], [8.215732, 8.217094, 0.005775], [8.216052, 10.267189, 2.055489], [10.265828, 8.217414, 2.055489], [10.283214, 10.284576, 0.005775], [8.211909, 8.213271, 4.109408], [8.21212, 10.265633, 6.162975], [10.264272, 8.213482, 6.162975], [10.265828, 10.267189, 4.105264], [8.211909, 8.213271, 8.216542], [8.216052, 10.267189, 10.270461], [10.265828, 8.217414, 10.270461], [10.265828, 10.267189, 8.220686]]}, "relaxed_by_dft_angstrom": {"symbols": ["Zn", "Ag", "Ag", "Ag", "Ag", "Ag", "Ag", "Ag", "Ag", "Ag", "Ag", "Ag", "Ag", "Ag", "Ag", "Ag", "Ag", "Ag", "Ag", "Ag", "Ag", "Ag", "Ag", "Ag", "Ag", "Ag", "Ag", "Ag", "Ag", "Ag", "Ag", "Ag", "Ag", "Ag", "Ag", "Ag", "Ag", "Ag", "Ag", "Ag", "Ag", "Ag", "Ag", "Ag", "Ag", "Ag", "Ag", "Ag", "Ag", "Ag", "Ag", "Ag", "Ag", "Ag", "Ag", "Ag", "Ag", "Ag", "Ag", "Ag", "Ag", "Ag", "Ag", "Ag", "Ag", "Ag", "Ag", "Ag", "Ag", "Ag", "Ag", "Ag", "Ag", "Ag", "Ag", "Ag", "Ag", "Ag", "Ag", "Ag", "Ag", "Ag", "Ag", "Ag", "Ag", "Ag", "Ag", "Ag", "Ag", "Ag", "Ag", "Ag", "Ag", "Ag", "Ag", "Ag", "Ag", "Ag", "Ag", "Ag", "Ag", "Ag", "Ag", "Ag", "Ag", "Ag", "Ag", "Ag"], "cell": [[12.3144, 0.0, 0.0], [0.0, 12.3144, 0.0], [0.0, 0.0, 12.3144]], "positions": [[0.001141, 0.002503, 0.005775], [0.001141, 2.03483, 2.038102], [2.033469, 0.002503, 2.038102], [2.033469, 2.03483, 0.005775], [0.001141, 0.002503, 4.120834], [0.001141, 2.057307, 6.162975], [2.055945, 0.002503, 6.162975], [2.050855, 2.052217, 4.105264], [0.001141, 0.002503, 8.205116], [0.001141, 2.03483, 10.287848], [2.033469, 0.002503, 10.287848], [2.050855, 2.052217, 8.220686], [0.001141, 4.117562, 0.005775], [0.001141, 6.159703, 2.060579], [2.050855, 4.101992, 2.055489], [2.055945, 6.159703, 0.005775], [0.001141, 4.102313, 4.105585], [0.001141, 6.159703, 6.162975], [2.052411, 4.105924, 6.162975], [2.052411, 6.159703, 4.109196], [0.001141, 4.102313, 8.220365], [0.001141, 6.159703, 10.265372], [2.050855, 4.101992, 10.270461], [2.052411, 6.159703, 8.216754], [0.001141, 8.201844, 0.005775], [0.001141, 10.284576, 2.038102], [2.050855, 8.217414, 2.055489], [2.033469, 10.284576, 0.005775], [0.001141, 8.217093, 4.105585], [0.001141, 10.2621, 6.162975], [2.052411, 8.213482, 6.162975], [2.050855, 10.267189, 4.105264], [0.001141, 8.217093, 8.220365], [0.001141, 10.284576, 10.287848], [2.050855, 8.217414, 10.270461], [2.050855, 10.267189, 8.220686], [4.116201, 0.002503, 0.005775], [4.10063, 2.052217, 2.055489], [6.158341, 0.002503, 2.060579], [6.158341, 2.057307, 0.005775], [4.100951, 0.002503, 4.105585], [4.104562, 2.053773, 6.162975], [6.158341, 0.002503, 6.162975], [6.158341, 2.053773, 4.109196], [4.100951, 0.002503, 8.220365], [4.10063, 2.052217, 10.270461], [6.158341, 0.002503, 10.265372], [6.158341, 2.053773, 8.216754], [4.100951, 4.102313, 0.005775], [4.104562, 6.159703, 2.057045], [6.158341, 4.105924, 2.057045], [6.158341, 6.159703, 0.005775], [4.104774, 4.106136, 4.109408], [4.104934, 6.159703, 6.162975], [6.158341, 4.106296, 6.162975], [6.158341, 6.159703, 4.109568], [4.104774, 4.106136, 8.216542], [4.104562, 6.159703, 10.268905], [6.158341, 4.105924, 10.268905], [6.158341, 6.159703, 8.216383], [4.100951, 8.217093, 0.005775], [4.10063, 10.267189, 2.055489], [6.158341, 8.213482, 2.057045], [6.158341, 10.2621, 0.005775], [4.104774, 8.21327, 4.109408], [4.104562, 10.265633, 6.162975], [6.158341, 8.213111, 6.162975], [6.158341, 10.265633, 4.109196], [4.104774, 8.21327, 8.216542], [4.10063, 10.267189, 10.270461], [6.158341, 8.213482, 10.268905], [6.158341, 10.265633, 8.216754], [8.200482, 0.002503, 0.005775], [8.216052, 2.052217, 2.055489], [10.283214, 0.002503, 2.038102], [10.283214, 2.03483, 0.005775], [8.215732, 0.002503, 4.105585], [8.21212, 2.053773, 6.162975], [10.260738, 0.002503, 6.162975], [10.265828, 2.052217, 4.105264], [8.215732, 0.002503, 8.220365], [8.216052, 2.052217, 10.270461], [10.283214, 0.002503, 10.287848], [10.265828, 2.052217, 8.220686], [8.215732, 4.102313, 0.005775], [8.21212, 6.159703, 2.057045], [10.265828, 4.101992, 2.055489], [10.260738, 6.159703, 0.005775], [8.211909, 4.106136, 4.109408], [8.211749, 6.159703, 6.162975], [10.264272, 4.105924, 6.162975], [10.264272, 6.159703, 4.109196], [8.211909, 4.106136, 8.216542], [8.21212, 6.159703, 10.268905], [10.265828, 4.101992, 10.270461], [10.264272, 6.159703, 8.216754], [8.215732, 8.217093, 0.005775], [8.216052, 10.267189, 2.055489], [10.265828, 8.217414, 2.055489], [10.283214, 10.284576, 0.005775], [8.211909, 8.21327, 4.109408], [8.21212, 10.265633, 6.162975], [10.264272, 8.213482, 6.162975], [10.265828, 10.267189, 4.105264], [8.211909, 8.21327, 8.216542], [8.216052, 10.267189, 10.270461], [10.265828, 8.217414, 10.270461], [10.265828, 10.267189, 8.220686]]}}, {"cell": "close-packed stack, pure, with no fault", "dft_version": "0.2.0", "k_mesh": [15, 15, 5], "energy_eV": -182494.56517566176, "stress_GPa": [[0.1023, 0.0, 0.0], [0.0, 0.1023, 0.0], [0.0, 0.0, -0.0302]], "total_site_moment_bohr_magnetons": 0.0, "start_made_by": "the ideal lattice", "start_angstrom": {"symbols": ["Ag", "Ag", "Ag", "Ag", "Ag", "Ag", "Ag", "Ag", "Ag", "Ag", "Ag", "Ag", "Ag", "Ag", "Ag", "Ag", "Ag", "Ag", "Ag", "Ag", "Ag", "Ag", "Ag", "Ag"], "cell": [[5.805347, -0.0, 0.0], [2.902673, 5.027578, 0.0], [0.0, 0.0, 14.220137]], "positions": [[0.0, 0.0, 0.0], [1.451337, 2.513789, 0.0], [2.902673, -0.0, 0.0], [4.35401, 2.513789, 0.0], [1.451337, 0.83793, 2.370023], [2.902673, 3.351718, 2.370023], [4.35401, 0.83793, 2.370023], [5.805347, 3.351718, 2.370023], [2.902673, 1.675859, 4.740046], [4.35401, 4.189648, 4.740046], [5.805347, 1.675859, 4.740046], [7.256683, 4.189648, 4.740046], [4.35401, 2.513789, 7.110069], [2.902673, 0.0, 7.110069], [1.451337, 2.513789, 7.110069], [-0.0, 0.0, 7.110069], [5.805347, 3.351718, 9.480091], [4.35401, 0.83793, 9.480091], [2.902673, 3.351718, 9.480091], [1.451337, 0.83793, 9.480091], [7.256683, 4.189648, 11.850114], [5.805347, 1.675859, 11.850114], [4.35401, 4.189648, 11.850114], [2.902673, 1.675859, 11.850114]]}, "relaxed_by_dft_angstrom": {"symbols": ["Ag", "Ag", "Ag", "Ag", "Ag", "Ag", "Ag", "Ag", "Ag", "Ag", "Ag", "Ag", "Ag", "Ag", "Ag", "Ag", "Ag", "Ag", "Ag", "Ag", "Ag", "Ag", "Ag", "Ag"], "cell": [[5.805347, 0.0, 0.0], [2.902673, 5.027578, 0.0], [0.0, 0.0, 14.220137]], "positions": [[-0.0, -0.0, 0.0], [1.451336, 2.513789, 0.0], [2.902674, -0.0, 0.0], [4.35401, 2.513789, 0.0], [1.451337, 0.837929, 2.370023], [2.902673, 3.351718, 2.370023], [4.35401, 0.837929, 2.370023], [5.805347, 3.351718, 2.370023], [2.902673, 1.675859, 4.740046], [4.35401, 4.189648, 4.740046], [5.805347, 1.675859, 4.740046], [7.256683, 4.189648, 4.740046], [4.35401, 2.513789, 7.110069], [2.902674, -0.0, 7.110069], [1.451336, 2.513789, 7.110069], [-0.0, -0.0, 7.110069], [5.805347, 3.351718, 9.480091], [4.35401, 0.837929, 9.480091], [2.902673, 3.351718, 9.480091], [1.451337, 0.837929, 9.480091], [7.256683, 4.189648, 11.850114], [5.805347, 1.675859, 11.850114], [4.35401, 4.189648, 11.850114], [2.902673, 1.675859, 11.850114]]}}, {"cell": "close-packed stack, pure, with a fault", "dft_version": "0.2.0", "k_mesh": [15, 15, 5], "energy_eV": -182494.53199913597, "stress_GPa": [[0.1084, -0.0008, 0.0215], [-0.0008, 0.1075, -0.0124], [0.0215, -0.0124, -0.2204]], "total_site_moment_bohr_magnetons": 0.0, "start_made_by": "the ideal lattice", "start_angstrom": {"symbols": ["Ag", "Ag", "Ag", "Ag", "Ag", "Ag", "Ag", "Ag", "Ag", "Ag", "Ag", "Ag", "Ag", "Ag", "Ag", "Ag", "Ag", "Ag", "Ag", "Ag", "Ag", "Ag", "Ag", "Ag"], "cell": [[5.805347, -0.0, 0.0], [2.902673, 5.027578, 0.0], [-1.451337, 0.83793, 14.220137]], "positions": [[0.0, 0.0, 0.0], [1.451337, 2.513789, 0.0], [2.902673, -0.0, 0.0], [4.35401, 2.513789, 0.0], [1.451337, 0.83793, 2.370023], [2.902673, 3.351718, 2.370023], [4.35401, 0.83793, 2.370023], [5.805347, 3.351718, 2.370023], [2.902673, 1.675859, 4.740046], [4.35401, 4.189648, 4.740046], [5.805347, 1.675859, 4.740046], [7.256683, 4.189648, 4.740046], [4.35401, 2.513789, 7.110069], [5.805347, 5.027578, 7.110069], [1.451337, 2.513789, 7.110069], [2.902673, 5.027578, 7.110069], [5.805347, 3.351718, 9.480091], [4.35401, 0.83793, 9.480091], [2.902673, 3.351718, 9.480091], [1.451337, 0.83793, 9.480091], [1.451337, 4.189648, 11.850114], [0.0, 1.675859, 11.850114], [4.35401, 4.189648, 11.850114], [2.902673, 1.675859, 11.850114]]}, "relaxed_by_dft_angstrom": {"symbols": ["Ag", "Ag", "Ag", "Ag", "Ag", "Ag", "Ag", "Ag", "Ag", "Ag", "Ag", "Ag", "Ag", "Ag", "Ag", "Ag", "Ag", "Ag", "Ag", "Ag", "Ag", "Ag", "Ag", "Ag"], "cell": [[5.805347, 0.0, 0.0], [2.902673, 5.027578, 0.0], [-1.451337, 0.83793, 14.220137]], "positions": [[-0.00011, 6.3e-05, 0.003446], [1.451227, 2.513852, 0.003446], [2.902564, 6.3e-05, 0.003446], [4.3539, 2.513852, 0.003446], [1.451288, 0.837958, 2.375123], [2.902624, 3.351747, 2.375123], [4.353961, 0.837958, 2.375123], [5.805298, 3.351747, 2.375123], [2.902654, 1.67587, 4.741737], [4.353991, 4.189659, 4.741737], [5.805328, 1.67587, 4.741737], [7.256664, 4.189659, 4.741737], [4.354029, 2.513778, 7.108378], [5.805366, 5.027567, 7.108378], [1.451356, 2.513778, 7.108378], [2.902692, 5.027567, 7.108378], [5.805396, 3.35169, 9.474992], [4.354059, 0.837901, 9.474992], [2.902722, 3.35169, 9.474992], [1.451386, 0.837901, 9.474992], [1.451446, 4.189585, 11.846668], [0.00011, 1.675796, 11.846668], [4.35412, 4.189585, 11.846668], [2.902783, 1.675796, 11.846668]]}}, {"cell": "close-packed stack, one Zn, with no fault", "k_mesh": [15, 15, 5], "energy_eV": -178216.3228960096, "stress_GPa": [[-0.057, -0.0, 0.0], [-0.0, -0.057, 0.0], [0.0, 0.0, 0.0846]], "total_site_moment_bohr_magnetons": 0.0, "start_made_by": "the ideal lattice", "start_angstrom": {"symbols": ["Zn", "Ag", "Ag", "Ag", "Ag", "Ag", "Ag", "Ag", "Ag", "Ag", "Ag", "Ag", "Ag", "Ag", "Ag", "Ag", "Ag", "Ag", "Ag", "Ag", "Ag", "Ag", "Ag", "Ag"], "cell": [[5.78979, -0.0, -0.0], [2.894895, 5.014106, -0.0], [0.0, 0.0, 14.182032]], "positions": [[0.0, 0.0, 0.0], [1.447448, 2.507053, -0.0], [2.894895, -0.0, -0.0], [4.342343, 2.507053, -0.0], [1.447448, 0.835684, 2.363672], [2.894895, 3.342737, 2.363672], [4.342343, 0.835684, 2.363672], [5.78979, 3.342737, 2.363672], [2.894895, 1.671369, 4.727344], [4.342343, 4.178421, 4.727344], [5.78979, 1.671369, 4.727344], [7.237238, 4.178421, 4.727344], [4.342343, 2.507053, 7.091016], [2.894895, 0.0, 7.091016], [1.447448, 2.507053, 7.091016], [-0.0, 0.0, 7.091016], [5.78979, 3.342737, 9.454688], [4.342343, 0.835684, 9.454688], [2.894895, 3.342737, 9.454688], [1.447448, 0.835684, 9.454688], [7.237238, 4.178421, 11.81836], [5.78979, 1.671369, 11.81836], [4.342343, 4.178421, 11.81836], [2.894895, 1.671369, 11.81836]]}, "relaxed_by_dft_angstrom": {"symbols": ["Zn", "Ag", "Ag", "Ag", "Ag", "Ag", "Ag", "Ag", "Ag", "Ag", "Ag", "Ag", "Ag", "Ag", "Ag", "Ag", "Ag", "Ag", "Ag", "Ag", "Ag", "Ag", "Ag", "Ag"], "cell": [[5.78979, 0.0, 0.0], [2.894895, 5.014106, 0.0], [0.0, 0.0, 14.182032]], "positions": [[0.0, -0.0, -0.0], [1.447448, 2.507053, -0.0], [2.894895, -0.0, 0.0], [4.342343, 2.507053, -0.0], [1.43658, 0.82941, 2.325973], [2.894895, 3.355286, 2.325973], [4.353211, 0.82941, 2.325973], [5.78979, 3.342737, 2.370648], [2.894895, 1.671368, 4.701719], [4.339716, 4.179938, 4.71845], [5.78979, 1.668336, 4.71845], [7.239864, 4.179938, 4.71845], [4.342343, 2.507053, 7.091016], [2.894895, -0.0, 7.091016], [1.447448, 2.507053, 7.091016], [0.0, -0.0, 7.091016], [5.78979, 3.342737, 9.480313], [4.344969, 0.834168, 9.463582], [2.894895, 3.34577, 9.463582], [1.444821, 0.834168, 9.463582], [7.248106, 4.184696, 11.856059], [5.78979, 1.658819, 11.856059], [4.331475, 4.184696, 11.856059], [2.894895, 1.671368, 11.811384]]}}, {"cell": "close-packed stack, one Zn in layer 1 from a fault", "k_mesh": [15, 15, 5], "energy_eV": -178216.300756496, "stress_GPa": [[-0.0514, 0.0121, -0.0007], [0.0121, -0.0374, 0.0004], [-0.0007, 0.0004, -0.0597]], "total_site_moment_bohr_magnetons": 0.0, "start_made_by": "the ideal lattice", "start_angstrom": {"symbols": ["Zn", "Ag", "Ag", "Ag", "Ag", "Ag", "Ag", "Ag", "Ag", "Ag", "Ag", "Ag", "Ag", "Ag", "Ag", "Ag", "Ag", "Ag", "Ag", "Ag", "Ag", "Ag", "Ag", "Ag"], "cell": [[5.78979, -0.0, -0.0], [2.894895, 5.014106, -0.0], [-1.447448, 0.835684, 14.182032]], "positions": [[0.0, 0.0, 0.0], [1.447448, 2.507053, -0.0], [2.894895, -0.0, -0.0], [4.342343, 2.507053, -0.0], [1.447448, 0.835684, 2.363672], [2.894895, 3.342737, 2.363672], [4.342343, 0.835684, 2.363672], [5.78979, 3.342737, 2.363672], [2.894895, 1.671369, 4.727344], [4.342343, 4.178421, 4.727344], [5.78979, 1.671369, 4.727344], [7.237238, 4.178421, 4.727344], [4.342343, 2.507053, 7.091016], [5.78979, 5.014106, 7.091016], [1.447448, 2.507053, 7.091016], [2.894895, 5.014106, 7.091016], [5.78979, 3.342737, 9.454688], [4.342343, 0.835684, 9.454688], [2.894895, 3.342737, 9.454688], [1.447448, 0.835684, 9.454688], [1.447448, 4.178421, 11.81836], [-0.0, 1.671369, 11.81836], [4.342343, 4.178421, 11.81836], [2.894895, 1.671369, 11.81836]]}, "relaxed_by_dft_angstrom": {"symbols": ["Zn", "Ag", "Ag", "Ag", "Ag", "Ag", "Ag", "Ag", "Ag", "Ag", "Ag", "Ag", "Ag", "Ag", "Ag", "Ag", "Ag", "Ag", "Ag", "Ag", "Ag", "Ag", "Ag", "Ag"], "cell": [[5.78979, 0.0, 0.0], [2.894895, 5.014106, 0.0], [-1.447448, 0.835684, 14.182032]], "positions": [[-0.000142, 8.2e-05, 0.00085], [1.442863, 2.5097, 0.003128], [2.894689, -0.005139, 0.003519], [4.34669, 2.509802, 0.003519], [1.435627, 0.828976, 2.328192], [2.894795, 3.356329, 2.328192], [4.353889, 0.829018, 2.32866], [5.789643, 3.342823, 2.376576], [2.894813, 1.671416, 4.699506], [4.338739, 4.180502, 4.720805], [5.789792, 1.667246, 4.720405], [7.240809, 4.180482, 4.720405], [4.341238, 2.506331, 7.088136], [5.789863, 5.015423, 7.088136], [1.448701, 2.506329, 7.085883], [2.894938, 5.014081, 7.097015], [5.793706, 3.340476, 9.461772], [4.341566, 0.836132, 9.465633], [2.89098, 3.339438, 9.463879], [1.448347, 0.840724, 9.463879], [1.447635, 4.189723, 11.854222], [-0.009693, 1.665555, 11.854222], [4.342459, 4.178354, 11.808024], [2.905122, 1.665464, 11.855762]]}}, {"cell": "close-packed stack, one Zn in layer 2 from a fault", "k_mesh": [15, 15, 5], "energy_eV": -178216.2915544272, "stress_GPa": [[-0.057, 0.0126, 0.0021], [0.0126, -0.0425, -0.0012], [0.0021, -0.0012, -0.0892]], "total_site_moment_bohr_magnetons": 0.0, "start_made_by": "the ideal lattice", "start_angstrom": {"symbols": ["Ag", "Ag", "Ag", "Ag", "Zn", "Ag", "Ag", "Ag", "Ag", "Ag", "Ag", "Ag", "Ag", "Ag", "Ag", "Ag", "Ag", "Ag", "Ag", "Ag", "Ag", "Ag", "Ag", "Ag"], "cell": [[5.78979, -0.0, -0.0], [2.894895, 5.014106, -0.0], [-1.447448, 0.835684, 14.182032]], "positions": [[0.0, 0.0, 0.0], [1.447448, 2.507053, -0.0], [2.894895, -0.0, -0.0], [4.342343, 2.507053, -0.0], [1.447448, 0.835684, 2.363672], [2.894895, 3.342737, 2.363672], [4.342343, 0.835684, 2.363672], [5.78979, 3.342737, 2.363672], [2.894895, 1.671369, 4.727344], [4.342343, 4.178421, 4.727344], [5.78979, 1.671369, 4.727344], [7.237238, 4.178421, 4.727344], [4.342343, 2.507053, 7.091016], [5.78979, 5.014106, 7.091016], [1.447448, 2.507053, 7.091016], [2.894895, 5.014106, 7.091016], [5.78979, 3.342737, 9.454688], [4.342343, 0.835684, 9.454688], [2.894895, 3.342737, 9.454688], [1.447448, 0.835684, 9.454688], [1.447448, 4.178421, 11.81836], [-0.0, 1.671369, 11.81836], [4.342343, 4.178421, 11.81836], [2.894895, 1.671369, 11.81836]]}, "relaxed_by_dft_angstrom": {"symbols": ["Ag", "Ag", "Ag", "Ag", "Zn", "Ag", "Ag", "Ag", "Ag", "Ag", "Ag", "Ag", "Ag", "Ag", "Ag", "Ag", "Ag", "Ag", "Ag", "Ag", "Ag", "Ag", "Ag", "Ag"], "cell": [[5.78979, 0.0, 0.0], [2.894895, 5.014106, 0.0], [-1.447448, 0.835684, 14.182032]], "positions": [[0.009433, 0.005289, 0.041249], [1.447584, 2.49624, 0.041249], [2.885674, 0.005324, 0.039969], [4.342199, 2.507136, -0.003592], [1.447527, 0.835639, 2.365536], [2.894693, 3.342854, 2.368432], [4.342189, 0.83553, 2.368233], [5.789847, 3.342948, 2.368233], [2.883697, 1.664925, 4.690523], [4.342323, 4.191341, 4.690523], [5.800887, 1.664962, 4.691], [7.237221, 4.178431, 4.736753], [4.342021, 2.507239, 7.063154], [5.78624, 5.016155, 7.080875], [1.447802, 2.503186, 7.081372], [2.898421, 5.015732, 7.081372], [5.789009, 3.341964, 9.447628], [4.342622, 0.836747, 9.447628], [2.8957, 3.342272, 9.450684], [1.44716, 0.83585, 9.455924], [1.443951, 4.18044, 11.827235], [-0.000842, 1.671854, 11.830264], [4.345893, 4.17941, 11.828038], [2.895814, 1.6678, 11.828038]]}}, {"cell": "close-packed stack, one Zn in layer 3 from a fault", "k_mesh": [15, 15, 5], "energy_eV": -178216.29189782415, "stress_GPa": [[-0.0597, 0.0121, 0.0024], [0.0121, -0.0457, -0.0014], [0.0024, -0.0014, -0.0942]], "total_site_moment_bohr_magnetons": 0.0, "start_made_by": "the ideal lattice", "start_angstrom": {"symbols": ["Ag", "Ag", "Ag", "Ag", "Ag", "Ag", "Ag", "Ag", "Zn", "Ag", "Ag", "Ag", "Ag", "Ag", "Ag", "Ag", "Ag", "Ag", "Ag", "Ag", "Ag", "Ag", "Ag", "Ag"], "cell": [[5.78979, -0.0, -0.0], [2.894895, 5.014106, -0.0], [-1.447448, 0.835684, 14.182032]], "positions": [[0.0, 0.0, 0.0], [1.447448, 2.507053, -0.0], [2.894895, -0.0, -0.0], [4.342343, 2.507053, -0.0], [1.447448, 0.835684, 2.363672], [2.894895, 3.342737, 2.363672], [4.342343, 0.835684, 2.363672], [5.78979, 3.342737, 2.363672], [2.894895, 1.671369, 4.727344], [4.342343, 4.178421, 4.727344], [5.78979, 1.671369, 4.727344], [7.237238, 4.178421, 4.727344], [4.342343, 2.507053, 7.091016], [5.78979, 5.014106, 7.091016], [1.447448, 2.507053, 7.091016], [2.894895, 5.014106, 7.091016], [5.78979, 3.342737, 9.454688], [4.342343, 0.835684, 9.454688], [2.894895, 3.342737, 9.454688], [1.447448, 0.835684, 9.454688], [1.447448, 4.178421, 11.81836], [-0.0, 1.671369, 11.81836], [4.342343, 4.178421, 11.81836], [2.894895, 1.671369, 11.81836]]}, "relaxed_by_dft_angstrom": {"symbols": ["Ag", "Ag", "Ag", "Ag", "Ag", "Ag", "Ag", "Ag", "Zn", "Ag", "Ag", "Ag", "Ag", "Ag", "Ag", "Ag", "Ag", "Ag", "Ag", "Ag", "Ag", "Ag", "Ag", "Ag"], "cell": [[5.78979, 0.0, 0.0], [2.894895, 5.014106, 0.0], [-1.447448, 0.835684, 14.182032]], "positions": [[0.000523, -0.000302, 0.029228], [1.450677, 2.505189, 0.010701], [2.894162, 0.003482, 0.012508], [4.338961, 2.505947, 0.012508], [1.458295, 0.842089, 2.406136], [2.894772, 3.330141, 2.406136], [4.33147, 0.841962, 2.40584], [5.789958, 3.34264, 2.36019], [2.894805, 1.671421, 4.728756], [4.342365, 4.178409, 4.72863], [5.789848, 1.671364, 4.728652], [7.23727, 4.178374, 4.728652], [4.331331, 2.500646, 7.051412], [5.789833, 5.026846, 7.051412], [1.458392, 2.500734, 7.052162], [2.894895, 5.014106, 7.097225], [5.789691, 3.342794, 9.423846], [4.338827, 0.837714, 9.441658], [2.895036, 3.338712, 9.441749], [1.451004, 0.837575, 9.441749], [1.446963, 4.1793, 11.813294], [-0.001003, 1.671349, 11.813294], [4.34293, 4.178082, 11.812862], [2.896062, 1.670694, 11.82172]]}}], "run_times": ["r²SCAN equation of state in the DFT code (1 atoms): 14 s on 16 vCPUs (Intel Xeon).", "vibrations with the learned potential PET-OMat (108 atoms): 63 s on 16 vCPUs (Intel Xeon).", "search for sites, and vibrations, with the learned potential PET-OMat (108 atoms): 114 s on 16 vCPUs (AMD EPYC).", "r²SCAN relaxation, 4 runs (24 to 108 atoms): 33 to 119 s each on 16 vCPUs (AMD EPYC).", "r²SCAN relaxation, 4 runs (24 atoms): 87 to 280 s each on 60 vCPUs (AMD EPYC).", "search for states of lower symmetry with the learned potential PET-OMat (24 atoms): 14 s on 16 vCPUs (AMD EPYC)."]}